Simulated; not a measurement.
{"formula": "K3OsO4(OH)2", "space_group": "P2_1/m", "property": "refractive index and optical absorption", "method": {"name": "r²SCAN by independent particles, moved to HSE06's gap, without excitons, local fields, phonons or spin–orbit coupling", "program": "dft", "known_error": "We have no test on magnets, and in our tests on 54 other crystals with direct gaps over 1.2 eV, it missed the refractive index measured below the gap by 3% on average."}, "notes": ["Spin–orbit coupling, which is left out, may change the gap and this spectrum.", "The onsets share the error of HSE06's gap. In our one test on a magnet of a 4d or 5d metal HSE06's gap was about 2 eV wider than the measured one, and in 44 magnetic insulators of 3d metals it missed by 0.7 eV on average.", "Coordinates of k are in the reciprocal axes of the conventional cell.", "The remaining notes are on the crystal's structure and ground state.", "The magnetic orders were compared without spin–orbit coupling, which is strong on Os, and can change which is lowest.", "r²SCAN can choose the wrong magnetic order, or give one to a crystal that really has none."], "caution": "Some of these results are doubtful; see the notes after them.", "values": {"refractive_index_at_long_wavelengths": 1.86, "electronic_permittivity": 3.47, "refractive_index_at_589_nm": 2.03, "refractive_index_at_589_nm_by_polarisation": {"at 9° from a": 1.86, "nearly perpendicular to the ab plane": 2.09, "along b": 2.12}, "birefringence_at_long_wavelengths": 0.15, "birefringence_at_589_nm": 0.259, "abbe_number": null, "onset_of_direct_absorption_at_1_per_μm_eV": 2.17, "onset_above_band_gap_eV": 0.06, "onset_of_direct_absorption_at_10_per_μm_eV": 4.18, "direct_absorption_at_589_nm_per_μm": 0, "efficiency_of_an_ideal_solar_cell_0.5_μm_thick_by_direct_absorption_percent": 8.1}, "structure": {"cell": {"a": 6.399, "b": 9.439, "c": 6.49, "beta": 117.56}, "sites": [["K", "2e", -0.0013, 0.25, 0.065], ["K", "4f", 0.2427, 0.5721, 0.5215], ["Os", "2e", 0.3943, 0.25, 0.8088], ["O", "2e", 0.1472, 0.25, 0.5255], ["O", "2e", 0.5221, 0.25, 0.116], ["O", "4f", 0.1802, 0.0843, 0.8448], ["O", "4f", 0.4279, 0.6121, 0.228], ["H", "4f", 0.2823, 0.0308, 0.9831]], "relaxed_in": "r²SCAN", "starting_structure": "a guess, made by putting other elements into another crystal's structure, and relaxing or resizing it with learned potentials"}, "ground_state": {"method": "r²SCAN", "program": "dft", "energy_above_hull_meV_per_atom": 0, "magnetic_order": "ferromagnetic", "kind_of_order_is_decided_in_this_method": false}, "notes_on_the_results": {"notes": ["Every transition is moved up by 1.31 eV, which makes the least direct gap 2.17 eV, as in HSE06. The band gap in HSE06 is 2.12 eV, and without phonons nothing is absorbed between the two.", "The transition across r²SCAN's least direct gap, at the zone-boundary point k = (0.5, 0, −0.5), is weak: its Kane energy 2|p|²/m is 0.02 eV, as a mean over polarisations. The first transition at that point whose mean Kane energy is 1 eV or more lies 2.75 eV higher.", "Some polarisation reaches 1 per μm at 2.17 eV, but from 3.09 to 3.69 eV none does, and only at 3.90 eV do they all. The first polarisation lies along b and the last at 53° from c, 90° apart. In between, the strongest absorption falls back to 0.00 per μm, at 2.56 eV.", "Up to 9 eV, the mean ε₂, smoothed by 0.1 eV, has 5 peaks, of which the lowest in energy and the most prominent are 0.65 at 2.3 eV, 5.5 at 4.9 eV, 2.1 at 6.2 eV and 3.6 at 8.0 eV.", "The mean index doesn't rise from 656 nm to 486, where it is 1.95 and 1.90, so it has no Abbe number.", "Sunlight (AM1.5G) offers 12.2 mA/cm² above the band gap of 2.12 eV, of which a film 500 nm thick on a mirror, with no reflection at its front, absorbs 4.9 by direct transitions. With only the radiative loss of a perfect absorber with that gap, a film's efficiency would be 8.1%. That is as uncertain as the absorption near the edge.", "The shift exceeds the gap that it corrects, so the strength of the absorption near the edge is uncertain. Where that absorption is strong, the index is uncertain too, even at long wavelengths. In a magnet one shift for all transitions is crude, and those within an ion's own shell, which colour many such crystals, are missing. If p, d or f levels of Os form a band edge, spin–orbit coupling mixes them, which can brighten a weak or forbidden transition, though not one that parity forbids, and can shrink the spread between polarisations.", "A weaker band lies below the main absorption, and the onset at 1 per μm may be either's.", "The remaining notes are on the crystal's structure and ground state.", "The magnetic order is undecided, since the lowest states are too close to rank with confidence.", "The gap depends on the order: in r²SCAN and on the same k-points, another state, with opposed spins and no net moment, has a gap that is 0.07 eV wider.", "Without a U, the gap in r²SCAN of a compound with moments on an open d shell can be several times too narrow."]}, "run_times": {"this_property": ["HSE06 single point with band energies (24 atoms, 24 k-points, bands at 4 k-points, spin-polarised): 77 s on 16 vCPUs (Intel Xeon).", "r²SCAN single point with independent-particle optics (24 atoms, 120 k-points, 166 bands, k·p interpolation between the k-points, spin-polarised): 1.7 min on 16 vCPUs (Intel Xeon).", "r²SCAN single point with independent-particle optics (24 atoms, 120 k-points, 1 k-point for the optics, 42 empty bands, spin-polarised): 76 s on 16 vCPUs (Intel Xeon).", "Together these used 67 vCPU-minutes."]}}